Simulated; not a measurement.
{"formula": "Mg3Ru2Ga3", "space_group": "P-62m", "property": "Mössbauer parameters", "of": {"nucleus": "99Ru"}, "method": {"name": "r²SCAN", "program": "dft", "known_error": "In our tests its isomer shifts missed 11 measured ones by 0.06 mm/s on average, of a range of 1.9."}, "notes": ["The parameters are for atoms at rest. Velocities are for the γ ray of 89.4 keV. The coupling is eQVzz, for the excited level's tabulated quadrupole moment Q of +231 mb (Stone, IAEA, INDC(NDS)-0833, 2021).", "The isomer shift is against Ru metal, from the density at the nucleus by a straight line that is fitted to the measured shifts of 11 sites. Four of those are complex ions, which we calculated in salts of our own choice. We haven't compared this nucleus's calculated couplings with measured ones."], "structure": {"cell": {"a": 7.074, "c": 3.013}, "sites": [["Mg", "3f", 0.2432, 0, 0], ["Ru", "2c", "1/3", "2/3", 0], ["Ga", "3g", 0.5835, 0, 0.5]], "relaxed_in": "r²SCAN", "starting_structure": "a calculated one from the Alexandria database"}, "values": {"sites": {"Ru": {"isomer_shift_mm_per_s": -0.53, "quadrupole_coupling_mm_per_s": -0.28, "Vzz_1e21_V_per_m2": -3.58, "asymmetry": 0, "Vzz_axis": "along c"}}}, "ground_state": {"method": "r²SCAN", "program": "dft", "energy_above_hull_meV_per_atom": 99, "magnetic_order": "none"}, "notes_on_the_results": {"notes": ["By Löwdin's projections, Ru's d orbitals hold 7.73 electrons, and dxy + dx²−y² − (dxz + dyz)/2 − dz² is +0.21, with z along the axis of Vzz. These counts move charge from anions to cations, so they compare only between sites with like neighbours, and to about 0.03 electron. A positive imbalance makes Vzz more positive, but uneven p orbitals, which aren't counted, often outweigh it."]}, "run_times": {"this_property": ["r²SCAN single point with electric field gradients (8 atoms, 3,888 k-points): 9 s on 16 vCPUs (AMD EPYC).", "r²SCAN single point with electric field gradients (8 atoms, 1,701 k-points): 13 s on 4 vCPUs (AMD EPYC).", "r²SCAN single point (8 atoms, 784 k-points): 40 s on 4 vCPUs (Intel Xeon).", "Together these used 5.9 vCPU-minutes."]}}